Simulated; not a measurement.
{"property": "core-level binding energies and their shifts (XPS)", "surface": "bare bixbyite In₂O₃(111)", "species": "aniline (aniline), adsorbed whole. Its N is bonded to 1 In of the surface. It donates 1 hydrogen bond.", "structure_from": "r²SCAN+rVV10 in our DFT code relaxed it, after a search with a learned potential. It's the lowest structure found in which the adsorbate stays whole, and its reactions, which may lead lower, weren't searched for. In that functional it lies at -1.79 eV from the clean slab and the free adsorbate.", "series": ["Core levels after adsorption of aniline on bare oxides, changing the oxide", "Core levels after adsorption of aniline on bixbyite In₂O₃(111), changing how the surface is ended"], "slab": "The slab was cut from the bulk crystal, with 3 trilayers, of which the lowest is held. Its back is bare and relaxed. Here its cell has 72 O, 48 In, N, 6 C and 7 H in all, on 1.78 nm², which makes 0.56 of the added species per nm².", "definition": "A binding energy is the energy that takes one electron out of that atom's core shell, with the other electrons relaxed and the nuclei held, as in the main line of an X-ray photoelectron spectrum (XPS). It counts from the clean face's vacuum level, with the substrate's own lines held where they are on the clean face, as spectra are aligned in practice. A measured spectrum counts from the sample's Fermi level, and so lies several eV lower, so it's the distances between the lines here, the substrate's included, that compare with one. A shift is this line less the other, so that a positive one is a higher binding energy. Its initial-state part is the change in the depth of the shell's Kohn–Sham level without a hole, and its final-state part is the rest, which is negative where the hole is better screened. Satellites, multiplets and vibrations are left out.", "method": "Plane-wave PAW DFT in VASP 6.6.1, in r²SCAN, HSE06 and PBEsol, all on that one structure, with a cutoff of 450 eV, real-space projectors, Gaussian smearing of 0.05 eV, the Γ point, and the Coulomb kernel cut off across the vacuum. The PAW files are O, In_d, N_GW, C and H. Each energy is the difference of two self-consistent total energies, with and without the hole (ΔSCF). The hole is spherical and has no spin, and the rest of the core is frozen. The runs have no spin. The electron leaves the slab. Our own classical correction turns the thin slab, with a hole in every cell, into a thick solid with one hole. It treats the hole as a charge in a layered dielectric (after Komsa and Pasquarello, Phys. Rev. Lett. 110, 095505, 2013), whose permittivity is the slab's own answer to a field in r²SCAN. With a hole the bands' fillings are held, with few or no empty bands, so VASP's warnings of too few bands and of their order are expected. The energy is minimised until a step gains under 3 meV, or for at most 16 steps (twice, if those still gain over 30), in PBEsol from the ground state's orbitals, and then in each other functional from the last one's. That aims at the state which grows out of the ground state, though where the hole pulls an empty level down, electrons can drift into it. Charges are Bader's, from critic2, and count the hole's own. They're only a rough guide to a shift, since a hole makes its atom's basin swell, and the border between two atoms of one element moves easily. So a species' gain of Bader electrons overstates what the hole draws from the slab, most of all where its atom is bonded to the surface. A bond here is a distance within about 0.4 Å of the sum of two covalent radii.", "scale": "The calculation gives only differences, so each functional is made to match one measured line of each element, which no shift depends on: N 1s at 405.52 eV in NH3 gas (as given by Jana and Herbert, 2023); C 1s at 290.84 eV in CH4 gas (as given by Wang and Chong, 2025); In 3d5/2 at 443.9 eV from the Fermi level in indium (as given by the X-Ray Data Booklet), with HSE06 made to match r²SCAN on InMe3 gas instead; O 1s at 539.9 eV in H2O gas (as given by Ozaki et al., 2016). ", "known_errors": "Our lab check was on OH, water and small molecules on oxides, half of them on TiO₂. r²SCAN missed 14 measured shifts between two lines of one element in one sample by 0.30 eV on average, or 11% of their mean size (HSE06 by 0.31 eV and PBEsol by 0.29 eV), and by 1.1 at most, and had the right sign in 14 of the 14 of 0.2 eV or more. It missed 4 distances between lines of unlike elements by 0.34 eV on average, or 0.16% (HSE06 by 0.26 eV and PBEsol by 0.53 eV), and by 0.5 at most. That met our own marks. The scale of In is set in a metallic crystal, and carries over to other materials less well. On such scales r²SCAN's binding energies of gases were off from measurements by -0.1 to +0.1 eV for Sn, -1.2 to -0.3 eV for Ti, -1.1 to -0.3 eV for Cr, +0.3 to +0.4 eV for Fe and +0.2 to +0.9 eV for Co (at most 0.3%), and no other element was tested. A distance between such a line and another element's has that error too, and shifts between like compounds should be surer. On the molecules by which we chose the PAW files, r²SCAN's shifts differed on average from those of all-electron PySCF, whose whole core relaxes, by 0.04 eV for N (1%; 8 molecules; 0.02 eV in the final-state part alone), 0.05 eV for C (1%; 10 molecules; 0.03 eV in the final-state part alone), 0.04 eV for In (2%; 3 molecules; 0.08 eV in the final-state part alone) and 0.03 eV for O (2%; 8 molecules; 0.05 eV in the final-state part alone). In tests on a few insulators and semiconductors, a line moved by 0.03 eV on average and 0.16 at most with the holes twice as far apart, at the same coverage (21 holes, in PBEsol); by 0.03 eV on average and 0.10 at most with a thicker slab (9 holes, in PBEsol); by 0.01 eV on average and 0.08 at most with a finer k-mesh (15 holes, in PBEsol); by 0.03 eV on average and 0.13 at most with a cutoff of 600 eV and exact projectors (9 holes, in r²SCAN). Between our thin slabs of one compound, the distance of the substrate's own lines from each other varies by up to about 0.4 eV (0.7 in SrTiO₃). No shift of a surface species from a free molecule was checked against measurements, and such a one also has the error of the face's vacuum level. The lines are for this coverage, and include the field of the species in the other cells. In three PBEsol tests outside metals, a quarter of the coverage moved a line by 0.14 to 0.37 eV, or 14 to 27% of the species' change to the vacuum level. A line also depends on its structure: bonds 0.02 Å shorter moved one molecule's Hf 4f by 0.22 eV.", "substrate": {"about": "Its own lines are of a hole on one atom near the clean slab's middle, which is only 4 Å under its outermost atoms, moved by their initial-state shifts to the mean of that element's atoms there.", "binding_energy_eV": {"In 3d5/2": {"r²SCAN": 449.37, "HSE06": 449.38, "PBEsol": 449.3}, "O 1s": {"r²SCAN": 534.94, "HSE06": 534.9, "PBEsol": 535.11}}, "standard_deviation_of_those_atoms'_levels_in_r²SCAN_eV": {"In": 0.1, "O": 0.14}, "electronic_permittivity_in_the_slab's_middle_in_r²SCAN": 4.5, "change_of_the_vacuum_level_from_the_clean_face's_in_r²SCAN_eV": -0.57}, "lines": [{"line": "N 1s", "atom": "N1", "which_is": "N in aniline, bonded to 2 H and C, and to In of the surface", "atoms_like_it_with_itself": 1, "bond_lengths_ang": {"H": [1.01, 1.02], "C": [1.4], "surface In": [2.43]}, "hydrogen_bonds": ["donated to O, 2.07 Å from the H"], "height_over_the_clean_face's_outermost_heavy_atom_ang": 1.4, "binding_energy_eV": {"r²SCAN": 405.43, "HSE06": 405.45, "PBEsol": 405.39}, "shifts": [{"from": "free aniline's N bonded to 2 H and C", "eV": {"r²SCAN": 0.15, "HSE06": 0.17, "PBEsol": 0.08}, "initial-state_part_in_r²SCAN_eV": 1.71, "final-state_part_in_r²SCAN_eV": -1.56}], "in_r²SCAN": {"bader_charge_without_and_with_the_hole_e": [-1.32, -1.3], "species'_gain_of_bader_electrons_with_the_hole": 0.21, "correction_for_the_hole's_images_already_included_eV": 1.91}}, {"line": "C 1s", "atom": "C2", "which_is": "C in aniline, bonded to N and 2 C", "atoms_like_it_with_itself": 1, "bond_lengths_ang": {"N": [1.4], "C": [1.4, 1.4]}, "height_over_the_clean_face's_outermost_heavy_atom_ang": 1.6, "binding_energy_eV": {"r²SCAN": 291.77, "HSE06": 291.88, "PBEsol": 291.71}, "shifts": [{"from": "free aniline's C bonded to N and 2 C", "eV": {"r²SCAN": 0.43, "HSE06": 0.47, "PBEsol": 0.31}, "initial-state_part_in_r²SCAN_eV": 1.78, "final-state_part_in_r²SCAN_eV": -1.35}], "in_r²SCAN": {"bader_charge_without_and_with_the_hole_e": [0.29, -0.84], "species'_gain_of_bader_electrons_with_the_hole": 0.2, "correction_for_the_hole's_images_already_included_eV": 1.94}}, {"line": "C 1s", "atom": "C3", "which_is": "C in aniline, bonded to H and 2 C", "atoms_like_it_with_itself": 5, "bond_lengths_ang": {"H": [1.09], "C": [1.39, 1.4]}, "height_over_the_clean_face's_outermost_heavy_atom_ang": 1.7, "binding_energy_eV": {"r²SCAN": 290.34, "HSE06": 290.41, "PBEsol": 290.33}, "shifts": [{"from": "free aniline's C bonded to H and 2 C (the one at 289.86 eV in r²SCAN, 1.39 and 1.40 Å from its heavy neighbours)", "eV": {"r²SCAN": 0.48, "HSE06": 0.5, "PBEsol": 0.37}, "initial-state_part_in_r²SCAN_eV": 1.7, "final-state_part_in_r²SCAN_eV": -1.22}], "in_r²SCAN": {"bader_charge_without_and_with_the_hole_e": [-0.01, -1.27], "species'_gain_of_bader_electrons_with_the_hole": 0.19, "range_of_the_like_atoms'_initial-state_shifts_from_this_one_eV": [-0.15, 0.21], "correction_for_the_hole's_images_already_included_eV": 1.95}}, {"line": "In 3d5/2", "atom": "In4", "which_is": "surface In bonded to 5 O, and to N of the species", "atoms_like_it_with_itself": 1, "bond_lengths_ang": {"O": [2.15, 2.15, 2.17, 2.18, 2.18], "species N": [2.43]}, "height_over_the_clean_face's_outermost_heavy_atom_ang": -0.9, "binding_energy_eV": {"r²SCAN": 449.25, "HSE06": 449.24, "PBEsol": 449.2}, "shifts": [{"from": "the substrate's own line", "eV": {"r²SCAN": -0.12, "HSE06": -0.14, "PBEsol": -0.09}, "initial-state_part_in_r²SCAN_eV": -0.18, "final-state_part_in_r²SCAN_eV": 0.06}], "in_r²SCAN": {"bader_charge_without_and_with_the_hole_e": [1.89, 2.32], "correction_for_the_hole's_images_already_included_eV": 1.7}}], "agreement_of_the_functionals": {"shifts_whose_sign_they_agree_on": 2, "shifts_whose_sign_they_disagree_on": 0, "other_shifts_within_0.1_eV_of_zero_in_one_or_more": 2, "their_mean_span": "0.11 eV, or 37% of the shifts' mean size"}, "clean_face's_top_atoms'_binding_energies_in_r²SCAN_eV": ["In bonded to 6 O, 0.8 Å deep: 448.85", "In bonded to 6 O, 1.1 Å deep: 449.18", "In bonded to 5 O, 0.9 Å deep: 449.55"], "structure": {"about": "In Å, with z along the outward normal. The atoms with lines are numbered, and the rest of the species and the slab's nearest atoms follow.", "cell_ang": [[14.324, 0.0, 0.0], [-7.162, 12.405, 0.0], [0.0, 0.0, 20.0]], "atoms": ["N1 0.00 0.00 0.00", "C2 1.28 -0.53 0.19", "C3 1.47 -1.90 0.37", "In4 -0.71 0.44 -2.29", "C 2.75 -2.41 0.54", "C 3.86 -1.57 0.50", "C 3.67 -0.20 0.31", "C 2.39 0.32 0.15", "H -0.10 1.01 0.15", "H -0.77 -0.53 0.39", "H 0.61 -2.57 0.44", "H 2.88 -3.47 0.69", "H 4.86 -1.97 0.65", "H 4.52 0.47 0.30", "H 2.25 1.40 0.05", "O -0.49 2.39 -1.34", "O -2.21 1.51 -3.40", "O 1.12 1.08 -3.20", "O -0.18 -1.54 -2.99", "O -2.47 -0.72 -1.70", "O 3.08 2.61 -1.88", "O 3.02 -4.05 -1.90", "O -0.39 -4.04 -1.80", "In 3.19 0.64 -2.65", "In 1.36 -2.92 -2.46", "O 5.32 1.25 -2.69", "In -4.00 0.59 -2.45", "In -2.20 3.40 -2.16", "In 1.13 3.25 -2.48", "In -2.01 -2.70 -2.24", "O 3.04 -1.45 -2.84", "In 4.63 -2.97 -2.71"]}, "run_times": ["the ground state of a slab in VASP, in PBEsol and then r²SCAN and then HSE06, with its answer to a field (134 atoms): 3,025 s on 16 vCPUs (Intel Xeon).", "a core hole of a slab in VASP, in PBEsol and then r²SCAN and then HSE06, 4 runs (134 atoms): 2,224 to 4,080 s each on 16 vCPUs (AMD EPYC, Intel Xeon)."]}